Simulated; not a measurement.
{"formula": "K2(N3)Br", "space_group": "P4/mbm", "property": "orbital make-up of the electronic states", "method": {"name": "r²SCAN, with Löwdin's projections of the states", "program": "our DFT code", "known_error": "In our tests on 61 crystals, our DFT code and VASP agreed within 0.05 eV on a centre and 1 point on a share nine times in ten, but another choice of orbitals often changes a share by 10 to 60% of itself, and typically moves a centre by 0.1 eV, or by 0.3 for an early metal's d and 0.7 for a metal's p."}, "notes": ["Our DFT code projects the states on free atoms' orbitals, made orthogonal by Löwdin's method, and our own script averages over energy, so counts and shares are approximate.", "A shell's centre is the mean energy of the middle 80% of its filled states, over all its element's atoms, and its marks are the means around their 10% and 90% points. Its count includes its share of the bonds, so a formally empty shell has one too.", "What a shell has below the lowest energy that is counted, as in the 2s bands of N, O and F, is left out, so its count can be short.", "Energies are from the valence-band top, and states are counted down to −12 eV, or −17 for K 3p. A shell may have gaps between its marks, so its centre is a mean and needn't be a level. Weight in a distant band can pull a mark far out, and the centre too.", "The shares of the highest filled and the lowest empty state are means over any states that are degenerate with them. Those within 0.3 eV can differ, since a flatter band nearby can outweigh that state.", "These states are calculated without spin–orbit coupling, which would split Br 4p.", "The remaining notes are on the crystal's structure and ground state.", "r²SCAN makes azides too stable beside N₂. So an azide can seem stable though the real one would release energy by giving off N₂.", "The gap in r²SCAN is typically 20 to 30% too narrow, by our tests."], "caution": "Some of these results are doubtful; see the notes after them.", "structure": {"cell": {"a": 5.887, "c": 7.416}, "sites": [["K", "4e", 0, 0, 0.2521], ["N", "2c", 0, 0.5, 0.5], ["N", "4h", 0.1411, 0.6411, 0.5], ["Br", "2d", 0, 0.5, 0]], "relaxed_in": "r²SCAN", "starting_structure": "a calculated one, made by putting other elements into a structure from the Materials Project or the Crystallography Open Database and relaxing it with the learned potential PET-OMat"}, "values": {"filled_shells": {"K 3p": {"electrons_per_atom": 6.0, "centre_eV": -12.7, "lower_mark_eV": -12.8, "upper_mark_eV": -12.6}, "N 2p": {"electrons_per_atom": 3.3, "centre_eV": -4.17, "lower_mark_eV": -7.1, "upper_mark_eV": -0.5}, "Br 4p": {"electrons_per_atom": 5.8, "centre_eV": -1.55, "lower_mark_eV": -2.1, "upper_mark_eV": -1.1}}, "shares_within_0.3_eV_of_the_valence_band_top_percent": {"N 2p": 98, "the rest": 2}, "shares_within_0.3_eV_of_the_conduction_band_bottom_percent": {"N 2p": 26, "Br 4p": 1, "the rest": 73}, "shares_of_the_highest_filled_state_percent": {"N 2p": 99, "the rest": 1}, "shares_of_the_lowest_empty_state_percent": {"N 2p": 30, "the rest": 70}}, "ground_state": {"method": "r²SCAN", "program": "our DFT code", "energy_above_hull_meV_per_atom": 13, "magnetic_order": "none"}, "notes_on_the_results": {"notes": ["The highest energy at which K 3p holds most of the states is −12.51 eV, and the next band begins 5.25 eV above that.", "The rest of the states lies in shells that aren't named, such as most elements' outer s, or in no orbital, as between the atoms. At the conduction-band bottom it is so large that the named shells are a poor description. Most metals' empty p shells aren't projected on, so their neighbours' counts and shares take in part of that weight."]}, "run_times": {"this_property": ["Our DFT code, r²SCAN single point with density of states (12 atoms, 100 k-points, 800-point k-mesh for the density of states): 12 s on 16 vCPUs (Intel Xeon)."]}}